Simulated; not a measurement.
{"what": "One Ar atom of 25 eV hits bare TiN(100), after 5.6 exchanges per nm² of N for 3 F, along the normal, as an ion from a plasma would", "aimed_at": "point 1 of an evenly scattered sequence", "series": "Other records change one of the energy, the projectile, the angle, the aim and the surface.", "method": "Born–Oppenheimer dynamics on r²SCAN forces from plane-wave PAW DFT in VASP, at a cutoff of 400 eV, with the PAW files Ti_sv_GW, N_GW_new, F_GW_new and Ar_GW, one k-point off Γ, Gaussian smearing of 0.2 eV and no dipole correction. Our script moved the atoms by velocity Verlet, with a varying time step. The slab was relaxed in r²SCAN, to forces of 0.03 eV/Å, and starts at rest, with no thermal or zero-point motion. The Ar arrives as a neutral atom with 25 eV far from the surface, and stands for an ion that has been neutralised on its way in. The atoms at the slab's back are on weak springs, with friction and a mass of at least 16 daltons, so that they take up the shock as a deep solid would. Atoms over 4.8 Å to the side of the first contact have a weaker friction, which takes up what would have spread sideways, unless the projectile has touched them or they're off their sites. Spin-polarised states are tried as atoms come loose, but only for H and for those with two or more unpaired electrons when free, and not always for fast ones, which can be taken out from 1 Å beyond a bond's length. If a trial's state is lower, and the atom or group that gains the moment is loose, that gets the difference back as motion, having been pulled back by too high a state. Otherwise the difference is lost. Whatever comes clear of the slab is taken out of the cell, and its energy is corrected for the rest of its way by calculating it and the slab apart. The run ends 60 fs after the last atom had 1 eV or was on its way out, or at a limit of time or steps. It goes on for up to 510 fs after the hardest collision while a halogen, or a projectile heavier than He, is driven in and most of the energy is potential, since it may then rebound. If a bond has changed, an atom other than H is over 2 Å from its place, or the slab has gained or lost an atom, it's then relaxed with its back held, which is a sudden quench.", "surface": "The slab was cut from the bulk crystal, with 4 atomic layers. The lowest 2 are held at the bulk's places. The modified layer is the lowest of 16,860 structures that a search on learned potentials tried, of which r²SCAN+rVV10 in our DFT code relaxed and ranked the best. It needn't be the form that a plasma leaves. For this impact it was repeated sideways, to 2 times the area and thickened by 2.1 Å of its crystal. The cell is Ti₈₀N₇₂F₂₄, over 143 Å², and 11.0 Å thick. Here only 32 atoms count as its back, and the rest are free. Before the impact, as judged by distance, 24 of the cell's 24 F atoms are already bonded to the host.", "known_errors": "This is one trajectory, and no yield or mean. The first collision changes smoothly with the aim and the energy, but what leaves and what damage stays can change wholly with a shift of a few tenths of an Å, as a real surface's vibrations would bring. The surface is undamaged, where one under a plasma is soon disordered. The electrons stay in their ground state, so an ion's neutralisation energy and any heating of the electrons are left out. Along the part of its path that lies no more than 1 Å outside the slab, Lindhard and Scharff's formula puts the projectile's loss to them at 2.3 eV (9% of its energy), which is only a rough guide for so slow an atom. The usual cells' sizes and frictions were tested with the learned potential NEP89 and a ZBL repulsion, on 780 impacts of Ar at 25 to 75 eV on 13 surfaces, against cells of about 800 to 1,500 atoms, which for the amorphous ones were wider but no deeper. The projectile's fate was the same in 97%, and the energy that it kept differed by a mean 0.4% of the impact's. Where either cell lost an atom off its top, both lost as many in about 70%. The counts of broken bonds differed by 28% of their mean. This sort of impact hasn't been checked against measurements.", "depths": "Depths count down from the host's top, which is the highest atom of its own elements in the slab at rest, outside any loose molecule, and are negative above that. Bonds are judged by distance.", "first_atoms_near_the_line_of_flight_in_r²SCAN": [{"atom": "F", "depth_Å": -0.12, "off_the_line_by_Å": 1.76, "bonded_to": "2 Ti", "its_shortest_bond_Å": 1.92, "Bader_charge_e": -0.73}, {"atom": "F", "depth_Å": -0.04, "off_the_line_by_Å": 1.81, "bonded_to": "2 Ti", "its_shortest_bond_Å": 1.98, "Bader_charge_e": -0.72}, {"atom": "N", "depth_Å": 1.95, "off_the_line_by_Å": 0.79, "bonded_to": "5 Ti", "its_shortest_bond_Å": 2.01, "Bader_charge_e": -1.7}, {"atom": "Ti", "depth_Å": 1.95, "off_the_line_by_Å": 1.64, "bonded_to": "3 N and 3 F", "its_shortest_bond_Å": 1.99, "Bader_charge_e": 1.88}], "outcome_in_r²SCAN": "The Ar is reflected, and keeps 1.34 eV (5.4% of its energy). Nothing else leaves within 373 fs. Once relaxed, atoms of the slab that have moved by over 1 Å: 1 F (it began 0.7 Å above the host's top). The furthest move is 2.13 Å. Bonds between its remaining atoms that are broken: none. New ones: none. That is only a rearrangement, within 0.2 eV of the untouched slab's energy.", "the_trajectory_in_r²SCAN": {"fs": 373, "steps": 156, "the_projectile's_greatest_depth_Å": 1.2, "its_closest_approaches_Å": {"F": 1.96, "N": 1.78, "Ti": 2.02}, "what_came_clear": [{"what": "Ar", "through": "the top", "clear_after_fs": 314, "kinetic_energy_far_away_eV": 1.34, "degrees_from_the_normal": 28, "turned_by_degrees": 152, "cost_of_the_rest_of_its_way_when_taken_out_eV": 0.02}], "greatest_kinetic_energy_of_one_of_the_slab's_atoms_eV": {"Ti": {"in_the_trajectory": 1.76, "from_a_head-on_collision_of_two_free_atoms": 24.8}, "N": {"in_the_trajectory": 4.17, "from_a_head-on_collision_of_two_free_atoms": 19.22}, "F": {"in_the_trajectory": 2.58, "from_a_head-on_collision_of_two_free_atoms": 21.84}}, "where_the_energy_is_at_the_end_eV": {"the_motion_of_all_that_left": 1.34, "the_motion_of_all_that_stayed": 6.81, "potential_energy": 7.58, "taken_up_by_friction": 9.16, "lost_by_the_total's_error": 0.11}, "some_steps": {"columns": ["fs", "the projectile's depth, Å", "its kinetic energy, eV", "its nearest atom, Å", "the slab's kinetic energy, eV", "the potential energy, eV"], "rows": [[1.2, -2.89, 25.03, "F 3.28", 0.0, -0.04], [7.1, -2.24, 24.92, "F 2.75", 0.0, 0.07], [13.0, -1.59, 24.09, "F 2.30", 0.02, 0.9], [19.0, -0.96, 21.37, "F 2.01", 0.34, 3.31], [25.3, -0.35, 17.66, "F 1.99", 2.04, 5.3], [33.7, 0.36, 11.73, "N 1.84", 4.99, 8.29], [38.4, 0.67, 6.94, "N 1.79", 7.25, 10.83], [47.0, 1.03, 1.59, "Ti 2.02", 7.39, 16.09], [127.6, 0.46, 0.82, "F 2.45", 7.39, 15.01], [183.7, -0.61, 1.39, "F 2.97", 6.82, 13.04], [259.5, -2.38, 1.4, "F 3.32", 7.6, 9.9], [308.8, -3.51, 1.36, "F 3.58", 7.51, 8.48], [350.1, null, null, null, 6.35, 8.65]]}}, "the_hardest_collision": {"about": "The step with the greatest force on the projectile, before anything had left. Its potential energy counts from the slab at rest and the projectile far away, and is a single point in each method on r²SCAN's structures. ", "fs": 38.4, "depth_Å": 0.67, "nearest_atom": "N", "distance_Å": 1.79, "r²SCAN_force_eV_per_Å": 16.8, "the_projectile's_kinetic_energy_eV": 6.94, "potential_energy_eV": {"r²SCAN": 10.82, "r²SCAN+rVV10": 10.55, "PBEsol": 10.03, "RPBE": 11.82}, "the_methods'_spread": "1.79 eV, which is 7% of the impact's energy"}, "afterwards": {"about": "The slab was relaxed in r²SCAN to forces of 0.05 eV/Å, which can leave a few tenths of an eV of strain. The lasting energy is that of this slab, and of each atom or group that was taken out, relaxed and at rest, over the untouched slab's and the free projectile's. The other methods' are single points on r²SCAN's structures. One k-point couples the damage to its periodic images, so each method's value includes -0.03 eV, by which a shifted 2×2 mesh changes r²SCAN's on the same structures.", "lasting_energy_eV (negative is downhill)": {"r²SCAN": 0.15, "r²SCAN+rVV10": 0.22, "PBEsol": 0.11, "RPBE": 0.01}, "methods_on_its_sign": "too near zero to tell", "starting_places_with_no_like_atom_within_1_Å": "1 F", "the_furthest_moves_of_over_1_Å": ["F from -2.70 -3.37 0.73 to -2.69 -1.62 1.94"]}, "starting_structure": {"about": "36 atoms at and beneath the first contact, relaxed in r²SCAN. All places are in Cartesian Å, with x and y from the aim, and z from the host's top. The line of flight crosses x = y = 0 at z = 2.59.", "cell": [[8.449, 8.449, 0.0], [-8.449, 8.449, 0.0], [0.0, 0.0, 25.0]], "atoms": ["F 1.53 -4.08 0.77", "F -2.70 -3.37 0.73", "F 1.53 0.87 0.12", "F -2.70 0.17 0.12", "F -0.72 -1.66 0.04", "F 3.77 -1.66 0.04", "F 3.52 2.71 0.04", "F -0.46 2.71 0.04", "Ti 1.53 2.78 0.00", "Ti -2.70 -1.75 0.00", "N 1.53 2.70 -1.93", "N -2.70 -1.65 -1.93", "F 1.53 -1.56 -1.94", "F -2.70 2.62 -1.94", "N -0.58 0.53 -1.95", "Ti -0.71 -1.48 -1.95", "Ti -0.46 2.54 -1.95", "N 3.64 0.53 -1.95", "Ti 3.77 -1.48 -1.95", "Ti 3.51 2.54 -1.95", "Ti -2.70 0.44 -1.98", "Ti 1.53 0.61 -1.99", "F -0.59 -3.69 -2.05", "F -0.59 4.75 -2.05", "Ti 1.53 2.70 -3.99", "Ti -2.70 -1.64 -3.99", "N -0.56 -1.59 -4.04", "N -0.61 2.66 -4.04", "N -2.70 0.55 -4.04", "N 3.62 -1.59 -4.04", "N 1.53 0.51 -4.05", "Ti -0.59 0.53 -4.07", "Ti 3.64 0.53 -4.07", "Ti -0.58 -3.69 -4.15", "Ti 1.53 -1.66 -4.19", "Ti -2.70 2.73 -4.19"]}, "run_times": ["r²SCAN relaxation in VASP, 2 runs (176 atoms): 6,820 to 8,748 s each on 32 vCPUs (Intel Xeon).", "single points of a free atom or molecule in VASP, in several spin states (r²SCAN) (1 atoms): 32 s on 16 vCPUs (AMD EPYC).", "a leg of a r²SCAN trajectory in VASP, 6 runs (177 atoms): 6,193 to 12,470 s each on 32 vCPUs (AMD EPYC, Intel Xeon).", "r²SCAN relaxation in VASP, after an impact (176 atoms): 14,497 s on 32 vCPUs (AMD EPYC).", "single points in VASP (r²SCAN, r²SCAN+rVV10, PBEsol, RPBE), 3 runs (176 to 177 atoms): 1,858 to 3,059 s each on 32 vCPUs (AMD EPYC, Intel Xeon).", "single points of a free atom or molecule in VASP, in several spin states (r²SCAN, r²SCAN+rVV10, PBEsol, RPBE) (1 atoms): 54 s on 16 vCPUs (AMD EPYC).", "single point in VASP (r²SCAN), 2 runs (176 atoms): 2,980 to 3,212 s each on 32 vCPUs (AMD EPYC, Intel Xeon).", "r²SCAN single point in VASP, with Bader's charges by critic2 (176 atoms): 1,980 s on 32 vCPUs (AMD EPYC)."]}